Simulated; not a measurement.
{"formula": "LaLuO3", "space_group": "R-3", "property": "infrared spectrum", "method": {"name": "r²SCAN, from the harmonic vibrations at Γ and the Born charges", "program": "dft", "known_error": "In our tests of r²SCAN on 200 measured infrared and Raman lines of 41 crystals, half of the frequencies were within 1.6% and nine in ten within 7%, soft ones worst, but no intensity was compared with a measurement."}, "notes": ["By symmetry, the optical modes are 5Ag + 5Eg, seen in Raman spectra alone; and 4Au + 4Eu, seen in infrared spectra alone.", "Only a few kinds of bond are examined in naming a mode's motion, so it may also stretch others.", "The lines are at their harmonic, transverse frequencies. Stability away from Γ wasn't calculated. Intensities are areas, averaged over directions and for a mole of the formula as it's written. A relative one has the largest as 100, and is null where symmetry forbids the line. Brackets give the direction of the field that is absorbed. Only the main shares of the kinetic energy are given.", "The remaining notes are on the crystal's structure and ground state.", "The gap in r²SCAN is typically 20 to 30% too narrow, by our tests."], "caution": "The crystal's structure or ground state is in some doubt; see the notes after the results.", "structure": {"cell": {"a": 5.89, "c": 15.474}, "sites": [["La", "6c", 0, 0, 0.1321], ["Lu", "6c", 0, 0, 0.3516], ["O", "18f", 0.0273, 0.3038, 0.2538]], "relaxed_in": "r²SCAN", "starting_structure": "a calculated one from the Open Quantum Materials Database"}, "values": {"infrared_active_lines": 8, "strongest_line_cm-1": 258, "its_intensity_km_per_mol": 2056, "total_intensity_km_per_mol": 4514, "highest_polar_longitudinal_frequency_cm-1": 575, "lines": [{"frequency_cm-1": 111, "symmetry": "Ag", "relative_intensity": null, "raman_active": true, "kinetic_energy": "Lu 60%, La 40%"}, {"frequency_cm-1": 133, "symmetry": "Eu (⊥ c)", "relative_intensity": 4, "raman_active": false, "kinetic_energy": "La 58%, Lu 40%"}, {"frequency_cm-1": 145, "symmetry": "Ag", "relative_intensity": null, "raman_active": true, "kinetic_energy": "La 60%, Lu 40%"}, {"frequency_cm-1": 149, "symmetry": "Eg", "relative_intensity": null, "raman_active": true, "kinetic_energy": "La 51%, Lu 48%"}, {"frequency_cm-1": 174, "symmetry": "Au (∥ c)", "relative_intensity": 10, "raman_active": false, "kinetic_energy": "La 60%, Lu 26%"}, {"frequency_cm-1": 174, "symmetry": "Eg", "relative_intensity": null, "raman_active": true, "kinetic_energy": "Lu 50%, La 42%"}, {"frequency_cm-1": 240, "symmetry": "Eg", "relative_intensity": null, "raman_active": true, "kinetic_energy": "O 93%"}, {"frequency_cm-1": 248, "symmetry": "Au (∥ c)", "relative_intensity": 41, "raman_active": false, "kinetic_energy": "O 74%, Lu 26%", "motion": "stretches Lu–O"}, {"frequency_cm-1": 258, "symmetry": "Eu (⊥ c)", "relative_intensity": 100, "raman_active": false, "kinetic_energy": "O 88%"}, {"frequency_cm-1": 287, "symmetry": "Ag", "relative_intensity": null, "raman_active": true, "kinetic_energy": "O 100%"}, {"frequency_cm-1": 333, "symmetry": "Eu (⊥ c)", "relative_intensity": 47, "raman_active": false, "kinetic_energy": "O 97%", "motion": "stretches Lu–O"}, {"frequency_cm-1": 371, "symmetry": "Eg", "relative_intensity": null, "raman_active": true, "kinetic_energy": "O 98%", "motion": "stretches Lu–O"}, {"frequency_cm-1": 386, "symmetry": "Au (∥ c)", "relative_intensity": 14, "raman_active": false, "kinetic_energy": "O 99%"}, {"frequency_cm-1": 402, "symmetry": "Ag", "relative_intensity": null, "raman_active": true, "kinetic_energy": "O 100%", "motion": "stretches Lu–O"}, {"frequency_cm-1": 410, "symmetry": "Eu (⊥ c)", "relative_intensity": 4, "raman_active": false, "kinetic_energy": "O 99%", "motion": "stretches Lu–O"}, {"frequency_cm-1": 441, "symmetry": "Eg", "relative_intensity": null, "raman_active": true, "kinetic_energy": "O 99%", "motion": "stretches Lu–O"}, {"frequency_cm-1": 538, "symmetry": "Au (∥ c)", "relative_intensity": 0, "raman_active": false, "kinetic_energy": "O 100%", "motion": "stretches Lu–O"}, {"frequency_cm-1": 571, "symmetry": "Ag", "relative_intensity": null, "raman_active": true, "kinetic_energy": "O 100%", "motion": "stretches Lu–O"}]}, "ground_state": {"method": "r²SCAN", "program": "dft", "energy_above_hull_meV_per_atom": 74, "magnetic_order": "none"}, "notes_on_the_results": {"notes": ["The Born charges, as means over directions and each element's atoms, are 4.17 for La, 3.66 for Lu and −2.61 for O. A line's dipole needn't follow from the mean Born charges, since their principal values run from −3.17 to −1.82 for O.", "The remaining notes are on the crystal's structure and ground state.", "The crystal lies 74 meV per atom above another structure of this formula, one from the Materials Project in space group Pnma."]}, "run_times": {"this_property": ["r²SCAN DFPT Γ-point phonons, permittivity and Born charges with their ground state (10 atoms, 4×4×4 k-mesh, further k-points of its own for the field's response): 39 s on 16 vCPUs (AMD EPYC)."]}}